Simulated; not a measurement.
{"formula": "Rh2Pd3Pt2", "space_group": "P-1", "property": "electric field gradients and quadrupole couplings", "method": {"name": "r²SCAN", "program": "our DFT code", "known_error": "These runs use our DFT code's usual PAW data, as the ground state did."}, "notes": ["The gradients are for atoms at rest. Vzz is the tensor's principal value of largest size. A coupling is the size of eQVzz/h, for the isotope's tabulated quadrupole moment Q (Stone, IAEA, INDC(NDS)-0833, 2021). A site's number counts its element's sites in the structure's order.", "Spin–orbit coupling is left out, which can move the gradients at and beside Pt. In our tests it moved some heavy elements' by next to nothing, and Bi's in Bi₂Se₃ by over half.", "We haven't compared a gradient at Pt with measurement, so the known error doesn't cover it.", "The gradients are those of the magnetic state, whose order, uneven filling of the orbitals or slight distortion can give a site a gradient or an asymmetry that the structure's symmetry forbids. Where it makes a site's atoms differ, the largest is given. An NQR line leaves out the hyperfine field of that order, which would split it.", "The remaining notes are on the crystal's structure and ground state.", "The magnetic orders were compared without spin–orbit coupling, which is strong on Rh, and can change which is lowest.", "r²SCAN can give a metal moments that are too large, or that the real one lacks, and can choose the wrong order."], "caution": "Some of these results are doubtful; see the notes after them.", "structure": {"cell": {"a": 4.77, "b": 4.771, "c": 4.784, "alpha": 99.76, "beta": 99.43, "gamma": 99.68}, "sites": [["Rh", "2i", 0.1399, 0.2837, 0.5656], ["Pd", "1a", 0, 0, 0], ["Pd", "2i", 0.2862, 0.5708, 0.1444], ["Pt", "2i", 0.4244, 0.8554, 0.7109]], "relaxed_in": "r²SCAN", "starting_structure": "a calculated one from the Alexandria database"}, "values": {"sites": {"Rh": {"Vzz_1e21_V_per_m2": -0.93, "asymmetry": 0.6}, "Pd1": {"Vzz_1e21_V_per_m2": 1.65, "asymmetry": 0.77, "isotope": "105Pd", "quadrupole_coupling_size_MHz": 26.3, "highest_NQR_line_MHz": 7.23}, "Pd2": {"Vzz_1e21_V_per_m2": 0.94, "asymmetry": 0.82, "isotope": "105Pd", "quadrupole_coupling_size_MHz": 15.1, "highest_NQR_line_MHz": 4.11}, "Pt": {"Vzz_1e21_V_per_m2": -1.83, "asymmetry": 0.54, "Vzz_axis": "along its bonds to Pd and Pt"}}}, "ground_state": {"method": "r²SCAN", "program": "our DFT code", "energy_above_hull_meV_per_atom": 40, "magnetic_order": "ferromagnetic"}, "notes_on_the_results": {"notes": ["By Löwdin's projections in our DFT code, Pt's d orbitals hold 8.93 electrons, and dxy + dx²−y² − (dxz + dyz)/2 − dz² is −0.02, with z along the axis of Vzz. These counts move charge from anions to cations, so they compare only between sites with like neighbours, and to about 0.03 electron. A positive imbalance makes Vzz more positive, but uneven p orbitals, which aren't counted, often outweigh it.", "The gradient at Pd1, Pd2 and Pt is what is left of large parts that cancel. In our repeats of gradients over 0.3 × 10²¹ V/m² that passed our other checks, our DFT code's and VASP's sizes differed by over a quarter at 3 of 36 sites of Pd.", "At Rh, Pd1 and Pd2, a coarser mesh of k-points may change the gradient by up to a quarter, or by 0.04 × 10²¹ V/m² where it is small.", "Where the asymmetry is near 1, Vzz's sign and axis say little."]}, "run_times": {"this_property": ["Our DFT code, r²SCAN single point with electric field gradients (7 atoms, 4,284 k-points, spin-polarised): 5.6 min on 16 vCPUs (Intel Xeon).", "Our DFT code, r²SCAN single point with electric field gradients on a coarser k-mesh as a check (7 atoms, 2,080 k-points, spin-polarised): 3.1 min on 16 vCPUs (Intel Xeon).", "Our DFT code, r²SCAN single point (7 atoms, 1,008 k-points, spin-polarised): 2.0 min on 16 vCPUs (Intel Xeon).", "Together these used 2.9 vCPU-hours."]}}